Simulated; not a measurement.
{"formula": "Cu2Se3S", "space_group": "Pm", "property": "Bader charges", "method": {"name": "r²SCAN, with Bader's analysis of the density", "program": "our DFT code", "known_error": "In our tests on over 100 crystals, our DFT code's and VASP's mean charges of an element differed by 0.01 e in the median, and by about 0.3 e at most, in perchlorates, where our DFT code's match a calculation with all the electrons."}, "notes": ["Sites are numbered by element in the order of the structure's list, and are given only where an element's atoms differ by 0.05 e or more.", "A Bader charge is not an oxidation state: in a salt it's usually smaller, and in an alloy it also counts how the atoms share the space.", "Our own script averages the atoms' charges, and gives any maximum of the density on a bond between two like atoms of a non-metal or metalloid to those atoms.", "Electrons between the atoms, as in an electride, count as an atom's unless the density has a maximum there."], "structure": {"cell": {"a": 4.94, "b": 3.724, "c": 6.126, "beta": 89.94}, "sites": [["Cu", "1a", 0, 0, 0], ["Cu", "1b", 0.4728, 0.5, 0.4776], ["Se", "1a", 0.1667, 0, 0.6044], ["Se", "1a", 0.7932, 0, 0.3736], ["Se", "1b", 0.6597, 0.5, 0.8827], ["S", "1b", 0.3018, 0.5, 0.097]], "relaxed_in": "r²SCAN", "starting_structure": "a calculated one from the Open Quantum Materials Database"}, "values": {"mean_charges_e": {"Cu": 0.57, "Se": -0.21, "S": -0.5}, "charges_of_unlike_sites_e": {"Se1": -0.26, "Se2": -0.25, "Se3": -0.14}, "mean_basin_volumes_Å3": {"Cu": 11.9, "Se": 22.7, "S": 20.8}}, "ground_state": {"method": "r²SCAN", "program": "our DFT code", "energy_above_hull_meV_per_atom": 34, "magnetic_order": "none"}, "run_times": {"this_property": ["Our DFT code, r²SCAN single point with Bader charges (6 atoms, 720 k-points): 55 s on 4 vCPUs (AMD EPYC)."]}}